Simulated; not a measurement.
{"formula": "Ge2PoO6", "space_group": "P-31m", "property": "effective masses", "method": {"name": "r²SCAN without spin–orbit coupling or phonons, as the bare bands' conductivity masses, averaged over each edge's carriers at 300 K", "program": "The DFT code and BoltzTraP2 26.3.1", "known_error": "Without spin–orbit coupling, masses in compounds of Tl, Pb, Bi, Po or At can be far off, and in our tests on two lead chalcogenides were about four times the measured ones or more."}, "notes": ["A carrier's mass is the harmonic mean over directions.", "The distance to the next band is the least at one k-point, among the states within 0.1 eV of the edge.", "Spin–orbit coupling on its heavy atoms can change the masses markedly.", "Coordinates of k are in the reciprocal axes of the conventional cell.", "The remaining notes are on the crystal's structure and ground state.", "Nearly all the compounds of Po from which the hull is built are copies of like elements' compounds, so a missing competing phase is likelier than usual.", "Without spin–orbit coupling, the gap in r²SCAN of a compound of Pb, Bi or Po can be far wider than the real one, as it is in PbTe and Bi₂Te₃.", "With spin–orbit coupling a gap in r²SCAN is usually too narrow, so it needn't be nearer the real one than the gap without."], "structure": {"cell": {"a": 4.97, "c": 4.761}, "sites": [["Ge", "2c", "1/3", "2/3", 0], ["Po", "1b", 0, 0, 0.5], ["O", "6k", 0.3679, 0, 0.2179]], "relaxed_in": "r²SCAN", "starting_structure": "a guess, made by putting other elements into another crystal's structure, with its cell estimated from like compounds, by learned potentials and a fit to DFT's volumes"}, "values": {"electron_mass_mₑ": 0.74, "electron_masses_by_direction_mₑ": {"in the ab plane": 0.79, "along c": 0.67}, "electron_density_of_states_mass_mₑ": 1.1, "effective_density_of_conduction_states_at_300_K_per_cm3": 3e+19, "conduction_bottom_at": "A", "distance_to_the_next_conduction_band_eV": 0.09, "hole_mass_mₑ": 0.63, "hole_masses_by_direction_mₑ": {"in the ab plane": 0.75, "along c": 0.47}, "hole_density_of_states_mass_mₑ": 0.98, "effective_density_of_valence_states_at_300_K_per_cm3": 2.4e+19, "valence_top_at": "near k = (0.67, −0.33, 0.16)", "distance_to_the_next_valence_band_eV": 1.07}, "ground_state": {"method": "r²SCAN", "program": "dft", "energy_above_hull_meV_per_atom": 0, "magnetic_order": "none"}, "run_times": {"this_property": ["r²SCAN single point with band energies (9 atoms, 96 k-points, bands at 88 k-points): 14 s on 4 vCPUs (Intel Xeon).", "r²SCAN single point with band energies, 4 runs (9 atoms, 96 k-points): from 8 s (bands at 281 k-points) to 11 s (bands at 320 k-points) on 16 vCPUs (Intel Xeon), summing to 40 s.", "BoltzTraP2, band interpolation and Boltzmann transport (9 atoms, 3 bands, 589 irreducible k-points): 8 s on 4 vCPUs (AMD EPYC).", "Together these used 12 vCPU-minutes."]}}